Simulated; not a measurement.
{"formula": "MgPa2S5", "space_group": "Pbam", "property": "altermagnetism and spin splitting", "method": {"name": "r²SCAN", "program": "dft", "known_error": "Its classing of a given order agreed with a second analysis for all 137 antiferromagnets in our tests, so it is as sure as the calculated order and structure."}, "notes": ["The values leave out spin–orbit coupling.", "The remaining notes are on the crystal's structure and ground state.", "Few compounds of Pa have been made, so a missing competing phase is likelier than usual.", "A partly filled 5f shell has several states in r²SCAN, and a calculation can end in one that is up to 0.1 eV per atom above the lowest, with another gap and another ranking of the magnetic orders.", "The moments on protactinium are the spins alone, without the orbital moment, which opposes the spin and is usually as large or larger. The real moments on protactinium, and their order, may be quite different, or they may vanish.", "r²SCAN puts the filled 5f levels of protactinium too high and the empty ones too low, so the real gap may be much wider than r²SCAN's.", "The ground state's two gaps alone don't show whether spin–orbit coupling has inverted the bands.", "r²SCAN can choose the wrong magnetic order, or give one to a crystal that really has none."], "structure": {"cell": {"a": 7.549, "b": 11.49, "c": 3.777}, "sites": [["Mg", "2a", 0, 0, 0], ["Pa", "4h", 0.0119, 0.3199, 0.5], ["S", "2c", 0, 0.5, 0], ["S", "4g", 0.1882, 0.8092, 0], ["S", "4h", 0.1634, 0.1001, 0.5]], "relaxed_in": "r²SCAN", "starting_structure": "a calculated one from the Alexandria database"}, "values": {"is_altermagnet": false, "largest_spin_moment_within_a_sphere_μB": 0.66, "best_other_order_less_best_altermagnet_meV_per_magnetic_atom": -16}, "ground_state": {"method": "r²SCAN", "program": "dft", "energy_above_hull_meV_per_atom": 52, "magnetic_order": "antiferromagnetic"}, "notes_on_the_results": {"notes": ["In the calculated order, spins are parallel out to 3.78 Å, and opposed in all of the Pa–Pa pairs at 4.10 Å and in all at 4.14 Å. The real crystal's pattern can be another.", "It isn't an altermagnet, since an inversion takes one spin's atoms to the other's, which makes the two spins' bands the same at every k-point. Of the orders that were searched, the best altermagnet lies 16 meV per Pa higher. That compares the best order of each sort on the structure and k-points of the search's rougher runs, and so leaves out what each gains by relaxing."]}}